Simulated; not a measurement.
{"formula": "Ba2Pd4AgIn3", "space_group": "P-4m2", "property": "plasma frequency and Fermi velocity", "method": {"name": "r²SCAN", "program": "The DFT code and BoltzTraP2 26.3.1", "known_error": "In our tests on 28 metals, its plasma frequencies missed the measured ones by 13% in the median and were mostly too high, most of all in the magnets Fe and FeSn, at 1.7 and 2.6 times the measured."}, "notes": ["BoltzTraP2 interpolated the bands from 1365 irreducible k-points. The sums over the Fermi surface are at 300 K, without spin–orbit coupling. The plasma frequency is Drude's, unscreened. All electrons are taken to have one mean free path λ, which isn't calculated. Correlations that make electrons heavier are left out."], "values": {"plasma_frequency_eV": 4.13, "rms_fermi_velocity_1e5_m_per_s": 5.67, "resistivity_times_mean_free_path_1e-16_ohm_m2": 17.4, "lowest_plasma_frequency_eV": 3.12, "highest_plasma_frequency_eV": 4.56, "resistivity_times_mean_free_path_along_best_axis_1e-16_ohm_m2": 14.6, "resistivity_times_mean_free_path_along_worst_axis_1e-16_ohm_m2": 28.3}, "structure": {"cell": {"a": 4.771, "c": 10.694}, "sites": [["Ba", "2g", 0, 0.5, 0.2469], ["Pd", "1a", 0, 0, 0], ["Pd", "1b", 0.5, 0.5, 0], ["Pd", "2g", 0, 0.5, 0.6308], ["Ag", "1c", 0.5, 0.5, 0.5], ["In", "1d", 0, 0, 0.5], ["In", "2g", 0, 0.5, 0.8834]], "relaxed_in": "r²SCAN", "starting_structure": "a calculated one from the Alexandria database"}, "ground_state": {"method": "r²SCAN", "program": "dft", "energy_above_hull_meV_per_atom": 49, "magnetic_order": "none"}, "notes_on_the_results": {"notes": ["The plasma frequency is 4.56 eV in the ab plane and 3.12 along c, with a root mean square of 4.13. On their own k-mesh, these sums have 0.49 states per eV and atom at the Fermi level.", "The resistivity times λ is 14.6 × 10⁻¹⁶ Ω m² in the ab plane and 28.3 along c, with a harmonic mean of 17.4."]}, "run_times": {"this_property": ["r²SCAN single point with band energies (10 atoms, 192 k-points, bands at 40 k-points): 31 s on 4 vCPUs (AMD EPYC).", "r²SCAN single point with band energies, 9 runs (10 atoms, 192 k-points): from 17 s (bands at 93 k-points) to 45 s (bands at 320 k-points) on 16 vCPUs (AMD EPYC), summing to 5.4 min.", "BoltzTraP2, band interpolation and Boltzmann transport, 5 runs (10 atoms, 9 bands): from 4 s (40 irreducible k-points) to 13 s (1,365 irreducible k-points) on 4 vCPUs (AMD EPYC), summing to 33 s.", "Together these used 91 vCPU-minutes."]}}